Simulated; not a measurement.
{"formula": "Cs2PbYbCl6", "space_group": "Fm-3m", "property": "refractive index and optical absorption", "method": {"name": "r²SCAN+rVV10 by independent particles, moved to HSE06's gap, without excitons, local fields, phonons or spin–orbit coupling", "program": "dft", "known_error": "We have no test on compounds of ytterbium, and in our tests on 54 other crystals with direct gaps over 1.2 eV, it missed the refractive index measured below the gap by 3% on average."}, "notes": ["The onsets share the error of HSE06's gap. In our tests on two compounds of divalent ytterbium, HSE06's gap without spin–orbit coupling was 0.3 and 0.85 eV narrower than the measured one.", "HSE06 puts ytterbium's filled 4f levels too high, so a gap that starts from them is too narrow, and far too narrow with the coupling.", "The remaining notes are on the crystal's structure and ground state.", "r²SCAN binds trivalent Yb too weakly, by about 0.6 eV for each Yb atom beyond its usual error, and divalent YbCl₂ by 0.4, in our tests against measurement.", "r²SCAN puts ytterbium's filled 4f states too high, so the real gap may be much wider than r²SCAN's.", "With spin–orbit coupling a gap in r²SCAN+rVV10 is usually too narrow, so it needn't be nearer the real one than the gap without."], "caution": "Some of these results are doubtful; see the notes after them.", "structure": {"cell": {"a": 11.003}, "sites": [["Cs", "8c", 0.25, 0.25, 0.25], ["Pb", "4a", 0, 0, 0], ["Yb", "4b", 0.5, 0.5, 0.5], ["Cl", "24e", 0.2576, 0, 0]], "relaxed_in": "r²SCAN+rVV10", "starting_structure": "a calculated one from the Open Quantum Materials Database"}, "values": {"refractive_index_at_long_wavelengths": 1.82, "electronic_permittivity": 3.31, "refractive_index_at_589_nm": 1.97, "abbe_number": null, "onset_of_direct_absorption_at_1_per_μm_eV": 2.51, "onset_above_band_gap_eV": 0.0, "onset_of_direct_absorption_at_10_per_μm_eV": 2.62, "direct_absorption_at_589_nm_per_μm": 0, "efficiency_of_an_ideal_solar_cell_0.5_μm_thick_by_direct_absorption_percent": 11.7}, "ground_state": {"method": "r²SCAN+rVV10", "program": "dft", "energy_above_hull_meV_per_atom": 26, "magnetic_order": "none"}, "notes_on_the_results": {"notes": ["The shift to HSE06's gap, of 1.86 eV, is probably set by d or f levels. It would then be false for the other transitions, and this spectrum far from the real one.", "Every transition is moved up by 1.86 eV, which makes the least direct gap 2.51 eV, as in HSE06. That is also its band gap.", "The transition across r²SCAN+rVV10's least direct gap, at L, is weak: its Kane energy 2|p|²/m is 0.14 eV, as a mean over polarisations. That is summed over the 3 transitions within about 0.03 eV of the lowest. No transition at that point up to 3.0 eV higher has a mean Kane energy of 1 eV.", "Up to 10 eV, the mean ε₂, smoothed by 0.1 eV, has 7 peaks, of which the lowest in energy and the most prominent are 2.5 at 2.7 eV, 2.7 at 3.1 eV, 3.0 at 7.8 eV and 4.3 at 9.0 eV.", "The index rises by 0.4830 from 656 to 486 nm, for an Abbe number of 2.0, which doesn't count, since the crystal absorbs at or near those wavelengths.", "Sunlight (AM1.5G) offers 6.1 mA/cm² above the band gap of 2.51 eV, of which a film 500 nm thick on a mirror, with no reflection at its front, absorbs 5.8. With only the radiative loss of a perfect absorber with that gap, a film's efficiency would be 11.7%. That is as uncertain as the absorption near the edge.", "The shift exceeds the gap that it corrects, so the strength of the absorption near the edge is uncertain. If p, d or f levels of Pb form a band edge, spin–orbit coupling mixes them, which can brighten a weak or forbidden transition, though not one that parity forbids. r²SCAN+rVV10 misplaces the f levels of Yb, so the transitions from or to them are unreliable.", "Spin–orbit coupling, which is left out, narrows the least direct gap by 1.31 eV, and may move the onsets by as much. The absorption at 589 nm could then be much stronger. A solar cell's efficiency could be far from this one.", "The remaining notes are on the crystal's structure and ground state.", "Spin–orbit coupling takes the ground state's density of states at the Fermi level from 0.00 to 1.86 per eV per atom."]}, "run_times": {"this_property": ["HSE06 single point (10 atoms, 4×4×4 k-mesh): 34 s on 16 vCPUs (Intel Xeon).", "r²SCAN+rVV10 single point with independent-particle optics (10 atoms, 5×5×5 k-mesh, 112 bands, k·p interpolation between the k-points): 38 s on 4 vCPUs (Intel Xeon).", "r²SCAN+rVV10 single point with independent-particle optics (10 atoms, 5×5×5 k-mesh, 1 k-point for the optics, 22 empty bands): 32 s on 4 vCPUs (Intel Xeon).", "Together these used 14 vCPU-minutes."]}}